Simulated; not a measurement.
{"material": "amorphous SiO₂/largely crystalline HfO₂ with an oxide layer of 75% Ag and 25% Be", "family": "dipole layers between amorphous silica and largely crystalline hafnia", "design": {"dopant": "Be", "codopant": "Ag", "share": 75}, "added_cations_1e14_per_cm2": {"Ag": 5.44, "Be": 1.81}, "method": "Learned potentials made this structure. NEP89 quenched the two films, and PET-MAD relaxed them, and then, with every mass set to 25 u, melted the middle of the stack at 5000 K, held it at 3200 K for 4.5 ps, cooled it to 1400 K in 9 ps and then to 100 K, and relaxed it. r²SCAN at 500 eV (PAW, Γ point, dipole correction) then relaxed it for up to 12 steps, towards 0.12 eV/Å. Atoms tagged 0 stayed where the potentials put them, and those tagged 2 moved as one body. The undoped stacks' and crystalline oxides' values were calculated beforehand in the DFT code, with the same PAW files. A threshold shift is the vacuum step of a blank, which is the same stack with a layer of HfO₂, less this stack's.", "check_against_measurements": "This method missed its check: for six elements, differences between mean shifts were 0.32 V off, where 0.25 was allowed and predicting no change gives 0.44. That supports a large change's direction, and not its size. The other quantities are unchecked. No measured shift was compared for Ag. No measured shift was compared for Be.", "limits": "There is no silicon channel, gate metal or fixed charge, and the layer was put at the interface by hand. The potentials have no explicit long-range electrostatics. PET-MAD's energies favour large dipoles more than r²SCAN's do, so it probably exaggerates differences between layers. The slab's free faces can set its gap. The melt's height is fixed by an assumed volume for each oxide, which the added thickness mostly repeats.", "note": "This is one small glass. Its step scatters from glass to glass by 0.6 to 1.2 V, depending on the layer, so only the mean of many is a prediction. A state's shares are as the DFT code divides it among the atoms, and another division would give other shares.", "zero_of_the_shifts": "The blank only adds HfO₂ to HfO₂, which should shift nothing, yet its vacuum step lies 0.26 ± 0.05 V from that of the stack with no layer, for an unknown cause. So the zero of these shifts is unsure by about that much, and those from the blank were mostly more negative than the measured ones.", "threshold_shift_of_all_cells_V": {"mean": -0.872, "standard_error": 0.078, "cells": 122, "mean_from_the_stack_with_no_layer": -0.612}, "r2SCAN": {"vacuum_step_hafnia_less_silica_eV": 0.026, "slab_gap_eV": 2.401, "highest_filled_state_shares": {"Si": 0.01, "O": 0.4, "Hf": 0.03, "Be": 0.0, "Ag": 0.57}, "lowest_empty_state_shares": {"Si": 0.04, "O": 0.45, "Hf": 0.05, "Be": 0.01, "Ag": 0.46}, "threshold_shift_V": -1.534, "largest_force_left_eV_per_angstrom": 0.405, "dopants": {"Ag": {"effective_coordination_number": 3.74, "oxygen_bond_angstrom": 2.389, "share_of_its_oxygens_on_Si": 0.65, "share_of_its_oxygens_on_Hf": 0.43}, "Be": {"effective_coordination_number": 3.39, "oxygen_bond_angstrom": 1.59, "share_of_its_oxygens_on_Si": 0.86, "share_of_its_oxygens_on_Hf": 0.14}}, "Si_O_Si_bridges": 44, "oxygens_on_one_Si": 8, "O_O_bonds": 0}, "structure_from_the_learned_potentials": {"cell_angstrom": [10.5, 10.5, 28.0], "elements": "Si O O O O O O Si O Si O O Si O Si Si O O O O O O O Si O Si Si Si O Si O O Si O Si O O O Si Si O O O O O O Si Si O O O O O O Si Si O O O O O Si Si O O O O Si O Si O Si O Hf Hf O Hf Hf Hf O O Hf Hf O O Hf Hf O Hf O O O O O O O Hf O Hf Hf O O O Hf O O O O O O Hf O O Hf O O O Hf O O O Hf O O O Hf O Hf O O O O O O O Hf Hf O Hf Hf O O O O O O Be Ag O Ag Be Ag O Ag O Ag Ag", "tags": "0001010101010001011001101010100111000001011010011110001100101100101111101222212122212212112121222111122122112211111112222221122111212121122121111111111111111", "positions_angstrom": [[4.192, 7.309, 6.224], [10.113, 2.678, 6.9], [5.676, 0.878, 5.102], [7.62, 3.449, 12.227], [7.445, 2.252, 6.608], [7.34, 8.449, 11.485], [2.158, 2.069, 6.379], [5.714, 8.397, 11.79], [2.629, 6.923, 5.996], [1.497, 2.129, 12.599], [1.363, 6.406, 8.325], [2.746, 5.873, 10.457], [7.486, 5.762, 8.558], [6.693, 7.176, 8.445], [5.198, 10.013, 5.921], [8.318, 0.305, 9.774], [8.448, 8.192, 6.358], [7.856, 4.999, 9.988], [6.912, 6.0, 12.196], [10.499, 6.681, 5.957], [5.989, 3.708, 5.234], [3.891, 3.431, 9.804], [0.855, 7.691, 10.602], [3.377, 1.341, 7.174], [1.6, 9.081, 12.817], [1.363, 6.176, 6.697], [8.613, 9.273, 12.042], [5.959, 2.256, 5.984], [5.422, 9.934, 12.332], [1.162, 3.162, 7.06], [6.44, 9.789, 6.942], [9.315, 5.24, 12.514], [1.306, 6.288, 9.906], [9.322, 10.182, 10.875], [8.837, 1.728, 7.205], [5.156, 6.067, 5.865], [8.263, 9.516, 8.761], [6.666, 4.734, 7.604], [5.213, 7.354, 9.062], [0.386, 5.043, 12.182], [4.788, 8.552, 5.318], [6.138, 1.786, 13.271], [5.058, 5.791, 9.566], [4.737, 2.256, 7.084], [7.026, 0.836, 10.726], [1.644, 3.34, 8.616], [6.424, 5.077, 6.01], [6.6, 0.542, 12.368], [7.947, 10.384, 13.054], [2.602, 1.796, 13.768], [1.015, 3.701, 12.797], [8.926, 6.031, 7.875], [8.643, 1.626, 8.812], [3.774, 10.405, 6.59], [6.899, 3.202, 13.723], [7.918, 4.956, 11.655], [4.245, 7.67, 7.822], [7.83, 5.786, 5.51], [5.056, 8.366, 10.279], [1.404, 4.589, 6.374], [1.067, 6.389, 12.838], [0.735, 7.885, 12.222], [8.938, 6.659, 6.364], [8.978, 0.225, 6.592], [0.329, 1.059, 12.772], [2.813, 1.052, 8.672], [0.377, 5.108, 10.55], [2.581, 2.43, 9.596], [2.057, 2.061, 11.054], [4.054, 4.949, 10.522], [4.533, 4.741, 12.0], [8.029, 9.513, 7.15], [2.848, 1.947, 16.863], [9.492, 1.664, 22.471], [4.244, 9.498, 21.37], [0.745, 8.058, 22.895], [5.993, 1.662, 22.472], [2.66, 0.498, 15.508], [9.492, 6.914, 22.47], [4.24, 9.806, 19.081], [2.494, 8.381, 21.078], [7.742, 9.5, 21.373], [2.494, 6.91, 22.467], [4.281, 4.535, 19.278], [0.74, 5.618, 22.837], [0.743, 4.247, 21.369], [9.526, 5.77, 18.698], [7.738, 5.62, 22.844], [2.439, 0.787, 18.8], [0.71, 9.722, 19.283], [7.744, 2.812, 22.897], [0.678, 1.748, 18.657], [5.993, 3.133, 21.082], [2.163, 10.023, 17.286], [7.744, 8.062, 22.898], [4.242, 8.059, 22.896], [7.742, 4.25, 21.372], [2.737, 4.658, 17.185], [7.772, 8.507, 17.687], [5.998, 0.721, 18.685], [7.751, 9.805, 19.288], [2.493, 3.13, 21.076], [4.241, 2.809, 22.896], [4.335, 8.565, 17.428], [7.738, 0.371, 22.846], [9.481, 0.411, 20.886], [5.916, 4.442, 14.071], [4.238, 7.04, 18.923], [0.746, 2.809, 22.895], [2.489, 0.406, 20.885], [2.463, 5.934, 18.696], [6.163, 9.839, 17.299], [0.682, 7.062, 18.968], [4.231, 3.35, 17.63], [0.831, 10.395, 15.006], [4.032, 9.591, 15.617], [9.452, 9.848, 17.285], [0.744, 9.497, 21.369], [9.492, 8.385, 21.082], [5.988, 0.41, 20.886], [0.74, 0.368, 22.839], [4.243, 4.248, 21.369], [2.49, 5.656, 20.884], [5.843, 2.115, 17.146], [5.899, 4.63, 17.217], [5.993, 6.911, 22.471], [5.987, 5.659, 20.884], [5.981, 5.97, 18.766], [7.958, 1.799, 18.438], [9.704, 8.289, 12.679], [4.244, 0.368, 22.842], [7.787, 7.03, 19.054], [5.994, 8.384, 21.082], [4.19, 1.853, 19.061], [9.481, 5.66, 20.885], [7.515, 3.401, 17.243], [9.555, 0.62, 18.829], [9.493, 3.135, 21.082], [2.493, 1.661, 22.469], [0.68, 8.506, 17.599], [4.243, 5.617, 22.84], [7.869, 2.939, 15.036], [7.715, 4.464, 19.126], [0.7, 4.614, 19.24], [6.057, 7.391, 17.194], [2.456, 7.51, 17.194], [0.806, 10.268, 13.479], [0.717, 3.392, 17.028], [9.466, 7.318, 17.097], [6.205, 2.853, 9.739], [5.54, 5.683, 12.821], [9.604, 1.439, 15.048], [9.23, 4.544, 16.992], [3.971, 3.452, 14.132], [5.04, 7.32, 12.767], [3.474, 8.322, 13.938], [9.108, 5.458, 14.959]]}, "structure_after_r2SCAN": {"cell_angstrom": [10.5, 10.5, 28.0], "elements": "Si O O O O O O Si O Si O O Si O Si Si O O O O O O O Si O Si Si Si O Si O O Si O Si O O O Si Si O O O O O O Si Si O O O O O O Si Si O O O O O Si Si O O O O Si O Si O Si O Hf Hf O Hf Hf Hf O O Hf Hf O O Hf Hf O Hf O O O O O O O Hf O Hf Hf O O O Hf O O O O O O Hf O O Hf O O O Hf O O O Hf O O O Hf O Hf O O O O O O O Hf Hf O Hf Hf O O O O O O Be Ag O Ag Be Ag O Ag O Ag Ag", "tags": "0001010101010001011001101010100111000001011010011110001100101100101111101222212122212212112121222111122122112211111112222221122111212121122121111111111111111", "positions_angstrom": [[4.192, 7.309, 6.224], [10.113, 2.678, 6.9], [5.676, 0.878, 5.102], [7.453, 3.532, 12.028], [7.445, 2.252, 6.608], [7.386, 8.488, 11.6], [2.158, 2.069, 6.379], [5.735, 8.435, 11.846], [2.629, 6.923, 5.996], [1.445, 2.186, 12.505], [1.363, 6.406, 8.325], [2.662, 5.935, 10.455], [7.486, 5.762, 8.558], [6.693, 7.176, 8.445], [5.198, 10.013, 5.921], [8.32, 0.316, 9.781], [8.448, 8.192, 6.358], [7.893, 4.938, 9.884], [6.646, 6.048, 11.797], [10.499, 6.681, 5.957], [5.989, 3.708, 5.234], [3.81, 3.428, 9.94], [0.696, 7.663, 10.561], [3.377, 1.341, 7.174], [1.781, 8.951, 12.695], [1.363, 6.176, 6.697], [8.655, 9.356, 12.087], [5.959, 2.256, 5.984], [5.449, 10.008, 12.278], [1.162, 3.162, 7.06], [6.44, 9.789, 6.942], [9.135, 5.406, 12.355], [1.218, 6.275, 9.89], [9.35, 10.216, 10.879], [8.837, 1.728, 7.205], [5.156, 6.067, 5.865], [8.263, 9.516, 8.761], [6.666, 4.734, 7.604], [5.213, 7.354, 9.062], [0.179, 5.041, 12.104], [4.788, 8.552, 5.318], [6.189, 1.872, 13.311], [4.969, 5.78, 9.544], [4.737, 2.256, 7.084], [7.068, 0.866, 10.754], [1.644, 3.34, 8.616], [6.424, 5.077, 6.01], [6.62, 0.606, 12.411], [7.991, 10.471, 13.09], [2.793, 2.166, 13.382], [0.694, 3.648, 12.714], [8.926, 6.031, 7.875], [8.643, 1.626, 8.812], [3.774, 10.405, 6.59], [6.882, 3.376, 13.602], [7.788, 5.035, 11.513], [4.245, 7.67, 7.822], [7.83, 5.786, 5.51], [5.109, 8.331, 10.316], [1.404, 4.589, 6.374], [0.945, 6.339, 12.783], [0.76, 7.876, 12.178], [8.938, 6.659, 6.364], [8.978, 0.225, 6.592], [0.495, 0.957, 12.927], [2.813, 1.052, 8.672], [0.31, 5.064, 10.48], [2.538, 2.419, 9.592], [1.768, 2.017, 10.915], [3.956, 5.001, 10.558], [4.304, 4.897, 12.091], [8.029, 9.513, 7.15], [3.61, 2.624, 16.204], [10.117, 2.557, 21.834], [4.87, 10.39, 20.733], [1.371, 8.951, 22.257], [6.618, 2.555, 21.834], [3.383, 1.006, 14.992], [10.117, 7.806, 21.833], [4.989, 10.682, 18.555], [3.119, 9.274, 20.44], [8.367, 10.393, 20.736], [3.119, 7.803, 21.83], [4.843, 5.407, 18.605], [1.365, 6.511, 22.2], [1.368, 5.14, 20.731], [10.157, 6.636, 18.086], [8.363, 6.513, 22.206], [3.112, 1.675, 18.206], [1.292, 10.588, 18.599], [8.37, 3.705, 22.26], [1.34, 2.585, 17.9], [6.619, 4.026, 20.445], [3.14, 10.68, 16.892], [8.37, 8.955, 22.261], [4.868, 8.952, 22.259], [8.367, 5.143, 20.734], [3.352, 5.419, 16.434], [8.385, 9.369, 17.064], [6.64, 1.555, 18.12], [8.394, 10.676, 18.65], [3.119, 4.023, 20.439], [4.866, 3.702, 22.259], [4.997, 9.438, 16.86], [8.364, 1.264, 22.209], [10.106, 1.304, 20.249], [5.894, 4.583, 13.963], [4.814, 7.889, 18.244], [1.371, 3.702, 22.258], [3.114, 1.299, 20.248], [3.051, 6.724, 18.022], [6.772, 10.686, 16.691], [1.326, 7.902, 18.247], [4.893, 4.144, 16.992], [1.706, 10.334, 14.904], [4.735, 10.153, 14.95], [10.025, 10.78, 16.59], [1.369, 10.39, 20.732], [10.117, 9.278, 20.445], [6.614, 1.303, 20.249], [1.365, 1.261, 22.202], [4.868, 5.141, 20.732], [3.115, 6.549, 20.247], [6.472, 2.924, 16.622], [6.541, 5.458, 16.63], [6.619, 7.803, 21.833], [6.612, 6.552, 20.247], [6.611, 6.82, 18.137], [8.599, 2.678, 17.905], [9.775, 8.393, 12.739], [4.869, 1.26, 22.204], [8.428, 7.895, 18.435], [6.62, 9.276, 20.445], [4.813, 2.747, 18.502], [10.106, 6.553, 20.248], [8.145, 4.218, 16.671], [10.208, 1.491, 18.201], [10.118, 4.028, 20.445], [3.119, 2.554, 21.832], [1.356, 9.407, 16.862], [4.868, 6.51, 22.203], [8.163, 3.395, 14.637], [8.327, 5.355, 18.535], [1.339, 5.455, 18.577], [6.714, 8.222, 16.583], [3.028, 8.188, 16.434], [1.257, 10.19, 13.461], [1.288, 4.208, 16.276], [10.077, 8.223, 16.449], [6.158, 2.9, 9.893], [5.482, 5.753, 12.798], [9.614, 1.623, 14.725], [9.819, 5.382, 16.392], [3.256, 4.72, 14.25], [5.068, 7.42, 12.903], [3.645, 7.765, 14.443], [9.468, 6.798, 14.64]]}, "run_times": ["melt and quench of 2 cells with the learned potential PET-MAD, 64 runs (157 atoms): 2,013 to 5,368 s each on 4 vCPUs (AMD EPYC, Intel Xeon).", "r²SCAN relaxation, 124 runs (157 atoms): 107 to 749 s each on 16 vCPUs (AMD EPYC, Intel Xeon).", "HSE06 single point, 4 runs (157 atoms): 592 to 692 s each on 16 vCPUs (AMD EPYC)."]}